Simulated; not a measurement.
{"formula": "LuVO4", "space_group": "P4/nbm", "property": "electric field gradients and quadrupole couplings", "method": {"name": "r²SCAN", "program": "dft", "known_error": "In our tests on 74 crystals, 83 quadrupole couplings of various elements lay typically 10% from the measured ones, and within 25% four times in five, though small ones can be far off."}, "notes": ["The gradients are for atoms at rest. Vzz is the tensor's principal value of largest size. A coupling is the size of eQVzz/h, for the isotope's tabulated quadrupole moment Q (Stone, IAEA, INDC(NDS)-0833, 2021).", "Spin–orbit coupling is left out, which can move the gradients at and beside Lu. In our tests it moved some heavy elements' by next to nothing, and Bi's in Bi₂Se₃ by over half.", "The remaining notes are on the crystal's structure and ground state.", "In our tests on thirteen oxides of pentavalent V, the gap in r²SCAN was from 13% narrower than the measured one to 30% wider, and more often wider."], "values": {"sites": {"Lu": {"Vzz_1e21_V_per_m2": 12.5, "asymmetry": 0.0, "isotope": "175Lu", "quadrupole_coupling_size_MHz": 1057, "highest_NQR_line_MHz": 227}, "V": {"Vzz_1e21_V_per_m2": -8.24, "asymmetry": 0.0, "Vzz_axis": "along c", "isotope": "51V", "quadrupole_coupling_size_MHz": 10.4, "highest_NQR_line_MHz": 2.22}, "O": {"Vzz_1e21_V_per_m2": -4.18, "asymmetry": 0.65, "isotope": "17O", "quadrupole_coupling_size_MHz": 2.59, "highest_NQR_line_MHz": 0.726}}}, "structure": {"origin_choice": 2, "cell": {"a": 5.335, "c": 4.714}, "sites": [["Lu", "2a", 0.25, 0.25, 0], ["V", "2d", 0.75, 0.25, 0.5], ["O", "8m", 0.0767, 0.9233, 0.2587]], "relaxed_in": "r²SCAN", "starting_structure": "a calculated one from the Open Quantum Materials Database"}, "ground_state": {"method": "r²SCAN", "program": "dft", "energy_above_hull_meV_per_atom": 75, "magnetic_order": "none"}, "notes_on_the_results": {"notes": ["By Löwdin's projections, V's d orbitals hold 3.20 electrons, and dxy + dx²−y² − (dxz + dyz)/2 − dz² is −0.14, with z along the axis of Vzz. These counts move charge from anions to cations, so they compare only between sites with like neighbours, and to about 0.03 electron. A positive imbalance makes Vzz more positive, but uneven p orbitals, which aren't counted, often outweigh it.", "The remaining notes are on the crystal's structure and ground state.", "The crystal's relaxation began in space group P2/c with 12 atoms in the primitive cell, and ended within 0.03 Å of the higher symmetry of space group P4/nbm.", "The crystal lies 75 meV per atom above another structure of this formula, a measured one (COD 9013518) in space group I4_1/amd."]}, "run_times": {"this_property": ["r²SCAN single point with electric field gradients (12 atoms, 280 k-points): 21 s on 4 vCPUs (AMD EPYC).", "r²SCAN single point (12 atoms, 280 k-points): 29 s on 4 vCPUs (AMD EPYC).", "Together these used 3.3 vCPU-minutes."]}}